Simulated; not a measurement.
{"material": "amorphous Si₀.₈Ti₀.₂O₂ on Ge", "family": "amorphous insulators on silicon, germanium and other cubic channels", "design": {"channel": "Ge", "host": "Si", "guest": "Ti", "share": 0.2, "nitrogen": 0}, "what": "one cell of amorphous Si₀.₈Ti₀.₂O₂", "formula": "Ti8O80Si32", "method": "Quenched from the melt with the learned potential PET-MAD, which also gave the vibrations, and relaxed with its cell in r²SCAN (our DFT code). The gap with vibrations is from one snapshot, so its difference from the gap at rest is noisy. A gap is at Γ. It passes over one filled level for every 20 anions, and up to as many empty ones that are spread over fewer than ten atoms. The optical permittivity is from r²SCAN in VASP.", "check_against_measurements": {"summary": "This method failed its check, against internal photoemission from one group on 12 channels and photoemission from seven groups on silicon. Between channels, a change in the insulator's conduction edge over the channel's valence edge was 0.68 eV off (root mean square), where 0.5 was allowed and predicting no change gives 0.70. A change of insulator was 0.69 eV off for electrons, against 0.64, and 0.87 for holes, against 0.92. Without silica, both were about twice as far off as predicting no change. Against internal photoemission, the conduction edges of insulators other than silica lay 0.5 eV too low on silicon, on average, and 0.5 eV too high on germanium. Barriers for holes were 0.7 eV too high on average, and Al₂O₃'s and HfO₂'s on silicon 0.9 to 2.3 eV too high. Nine of the alloy channels weren't compared, SiGe among them. The channel's gap, which the barrier for electrons subtracts, is unchecked, as are the density, the permittivity and the bonds.", "properties": {}}, "caveats": ["By our own rule, a cell is partly crystallised if its cations' strongest Bragg peak is over half a perfect crystal's. Glassy ones have 0.15 to 0.4 of it, and some lie between.", "The hybrid's gaps of these glasses can miss those of real films by about 2 eV either way. Silica's is 9.9 eV against a measured 8.9 (Afanas'ev and Stesmans, 2000)."], "quench_ps": 13.8, "partly_crystallised": false, "density_g_cm3": 2.419, "optical_permittivity_zz": 2.449, "gap_ev": {"r2scan": 4.192, "hse06": 5.515, "dielectric_dependent_pbe0": 7.973, "dielectric_dependent_pbe0_with_vibrations": 7.953}, "cations": {"Si": {"anions_around": 4.0, "median_bond_angstrom": 1.621}, "Ti": {"anions_around": 5.125, "median_bond_angstrom": 1.876}}, "largest_force_left_ev_angstrom": 0.036, "structure_from_learned_potential": {"lattice_angstrom": [[12.103, 0.0, 0.0], [0.0, 12.103, 0.0], [0.0, 0.0, 12.103]], "sites_fractional": [["Si", 0.6326, 0.2314, 0.6986], ["O", 0.5604, 0.6663, 0.8656], ["Si", 0.8786, 0.5055, 0.3959], ["O", 0.5039, 0.2828, 0.722], ["O", 0.1946, 0.3364, 0.9905], ["O", 0.2217, 0.8573, 0.5746], ["O", 0.211, 0.6864, 0.0914], ["Si", 0.3964, 0.3416, 0.4082], ["O", 0.2541, 0.2715, 0.7542], ["Si", 0.6019, 0.9701, 0.2748], ["O", 0.9782, 0.3461, 0.0459], ["O", 0.4096, 0.4738, 0.4329], ["O", 0.0637, 0.1593, 0.9609], ["O", 0.431, 0.5817, 0.7152], ["Ti", 0.8917, 0.6209, 0.9979], ["O", 0.4985, 0.2932, 0.3381], ["O", 0.5489, 0.4047, 0.0152], ["O", 0.5249, 0.1766, 0.1412], ["O", 0.6867, 0.8162, 0.7411], ["O", 0.5084, 0.6728, 0.3956], ["O", 0.7257, 0.3007, 0.6353], ["O", 0.0587, 0.3661, 0.822], ["O", 0.8408, 0.7122, 0.626], ["O", 0.3279, 0.6101, 0.2841], ["O", 0.175, 0.8603, 0.962], ["Si", 0.4265, 0.1608, 0.0516], ["Ti", 0.1944, 0.6132, 0.2201], ["O", 0.6058, 0.4844, 0.2032], ["Si", 0.9723, 0.9534, 0.4272], ["Si", 0.9379, 0.7191, 0.5343], ["Ti", 0.2114, 0.3836, 0.8431], ["O", 0.9703, 0.4446, 0.3205], ["Ti", 0.2647, 0.3243, 0.1874], ["O", 0.3159, 0.6721, 0.4891], ["O", 0.164, 0.4663, 0.1985], ["O", 0.6761, 0.1925, 0.8196], ["Si", 0.4486, 0.2003, 0.6237], ["Si", 0.8464, 0.0391, 0.2127], ["O", 0.1253, 0.7226, 0.3022], ["O", 0.5579, 0.0833, 0.3307], ["O", 0.0891, 0.8364, 0.7648], ["Si", 0.0049, 0.1399, 0.6133], ["Si", 0.3178, 0.808, 0.493], ["O", 0.9878, 0.5664, 0.1159], ["Ti", 0.4873, 0.3593, 0.885], ["O", 0.9856, 0.7471, 0.9523], ["O", 0.9303, 0.2449, 0.5804], ["O", 0.3622, 0.4269, 0.8833], ["Si", 0.1714, 0.8494, 0.3067], ["O", 0.0579, 0.7148, 0.5939], ["Si", 0.4701, 0.9152, 0.0598], ["O", 0.2892, 0.8537, 0.37], ["O", 0.7777, 0.6891, 0.9111], ["O", 0.7751, 0.9049, 0.9423], ["Si", 0.7095, 0.7267, 0.6439], ["Si", 0.5574, 0.5721, 0.7634], ["Si", 0.1534, 0.7781, 0.6613], ["Ti", 0.0097, 0.4328, 0.1737], ["Si", 0.5611, 0.2019, 0.2668], ["Si", 0.2313, 0.1513, 0.704], ["O", 0.6046, 0.8723, 0.3627], ["O", 0.979, 0.1134, 0.7451], ["Si", 0.3929, 0.6029, 0.4017], ["Si", 0.5015, 0.4722, 0.1181], ["Si", 0.772, 0.2655, 0.1563], ["O", 0.9961, 0.9646, 0.9046], ["O", 0.898, 0.0074, 0.3302], ["O", 0.8952, 0.4308, 0.6946], ["O", 0.5187, 0.926, 0.1805], ["O", 0.1797, 0.069, 0.8004], ["O", 0.8448, 0.1059, 0.9308], ["O", 0.4455, 0.8431, 0.5158], ["O", 0.9035, 0.9777, 0.1059], ["O", 0.5492, 0.8394, 0.9808], ["O", 0.4215, 0.029, 0.0175], ["O", 0.7257, 0.2476, 0.0317], ["O", 0.4493, 0.2189, 0.9362], ["O", 0.573, 0.1436, 0.6109], ["O", 0.0911, 0.9338, 0.3698], ["Si", 0.5516, 0.7883, 0.4513], ["O", 0.7766, 0.546, 0.3184], ["O", 0.1166, 0.263, 0.1683], ["Ti", 0.6854, 0.7926, 0.8885], ["Ti", 0.4552, 0.6971, 0.9747], ["O", 0.138, 0.1584, 0.6072], ["O", 0.8334, 0.4198, 0.4887], ["O", 0.9763, 0.037, 0.5321], ["O", 0.3528, 0.1134, 0.6595], ["O", 0.2547, 0.7101, 0.7094], ["O", 0.8496, 0.3105, 0.8604], ["O", 0.4746, 0.6009, 0.0806], ["O", 0.8114, 0.3935, 0.1712], ["O", 0.6843, 0.2482, 0.2543], ["O", 0.9296, 0.6148, 0.4533], ["O", 0.5881, 0.4527, 0.8063], ["O", 0.6494, 0.6115, 0.6753], ["O", 0.3672, 0.8238, 0.0577], ["Si", 0.7731, 0.2171, 0.9108], ["Si", 0.2313, 0.8164, 0.0737], ["O", 0.3188, 0.1981, 0.1207], ["O", 0.3392, 0.6605, 0.8946], ["O", 0.4005, 0.2755, 0.5255], ["O", 0.3894, 0.4154, 0.1629], ["Si", 0.0869, 0.2695, 0.0362], ["O", 0.1943, 0.8886, 0.1793], ["Si", 0.7378, 0.5085, 0.1958], ["Si", 0.0565, 0.0859, 0.8508], ["Si", 0.847, 0.3496, 0.6003], ["Si", 0.8711, 0.9854, 0.9769], ["O", 0.2147, 0.5183, 0.7725], ["O", 0.2861, 0.3143, 0.3375], ["O", 0.9158, 0.517, 0.8971], ["O", 0.9245, 0.8359, 0.4684], ["O", 0.7737, 0.5922, 0.0988], ["Si", 0.062, 0.8358, 0.8952], ["O", 0.6541, 0.7686, 0.5316], ["O", 0.7191, 0.9971, 0.2155], ["Si", 0.3116, 0.6081, 0.7722], ["Si", 0.933, 0.4075, 0.8219], ["O", 0.8625, 0.1696, 0.1845]]}, "structure_after_r2scan": {"lattice_angstrom": [[12.115, -0.236, 0.058], [-0.236, 12.077, -0.146], [0.058, -0.146, 12.026]], "sites_fractional": [["Si", 0.6312, 0.2176, 0.6976], ["O", 0.554, 0.6689, 0.86], ["Si", 0.8738, 0.4968, 0.3977], ["O", 0.5066, 0.2724, 0.7237], ["O", 0.1975, 0.3361, 0.9966], ["O", 0.2322, 0.8639, 0.5844], ["O", 0.2163, 0.6837, 0.0938], ["Si", 0.3978, 0.3467, 0.412], ["O", 0.2554, 0.2665, 0.7567], ["Si", 0.6032, 0.979, 0.2749], ["O", 0.9823, 0.3418, 0.0511], ["O", 0.4108, 0.4797, 0.441], ["O", 0.0621, 0.1561, 0.9608], ["O", 0.4231, 0.5861, 0.7054], ["Ti", 0.8857, 0.6191, 0.9981], ["O", 0.5014, 0.3027, 0.3412], ["O", 0.5554, 0.4163, 0.0056], ["O", 0.525, 0.1867, 0.1429], ["O", 0.6979, 0.8209, 0.75], ["O", 0.5181, 0.6791, 0.4072], ["O", 0.7279, 0.288, 0.6379], ["O", 0.0585, 0.3586, 0.829], ["O", 0.8398, 0.7158, 0.6217], ["O", 0.3426, 0.611, 0.286], ["O", 0.1721, 0.8567, 0.9661], ["Si", 0.4287, 0.1643, 0.0517], ["Ti", 0.208, 0.6121, 0.2248], ["O", 0.6009, 0.4905, 0.2011], ["Si", 0.9693, 0.95, 0.4232], ["Si", 0.934, 0.7211, 0.5255], ["Ti", 0.2124, 0.3797, 0.8463], ["O", 0.9621, 0.438, 0.3171], ["Ti", 0.2648, 0.3197, 0.1869], ["O", 0.32, 0.6807, 0.4897], ["O", 0.1619, 0.468, 0.2008], ["O", 0.6734, 0.1759, 0.817], ["Si", 0.4472, 0.1964, 0.6194], ["Si", 0.8507, 0.0498, 0.216], ["O", 0.1363, 0.7185, 0.3072], ["O", 0.5572, 0.0915, 0.3313], ["O", 0.0879, 0.8342, 0.7662], ["Si", 0.0027, 0.1334, 0.6139], ["Si", 0.3236, 0.8169, 0.4963], ["O", 0.9844, 0.5711, 0.115], ["Ti", 0.4862, 0.3643, 0.8793], ["O", 0.98, 0.7442, 0.9525], ["O", 0.9307, 0.2362, 0.5797], ["O", 0.363, 0.4312, 0.8847], ["Si", 0.1757, 0.8496, 0.3112], ["O", 0.0557, 0.7312, 0.5797], ["Si", 0.4735, 0.9192, 0.0575], ["O", 0.2926, 0.8633, 0.3752], ["O", 0.7708, 0.673, 0.9073], ["O", 0.7809, 0.8879, 0.9624], ["Si", 0.711, 0.7378, 0.643], ["Si", 0.5492, 0.5781, 0.7521], ["Si", 0.152, 0.7815, 0.6587], ["Ti", 0.007, 0.4417, 0.171], ["Si", 0.5621, 0.2103, 0.2694], ["Si", 0.2291, 0.1467, 0.7013], ["O", 0.607, 0.8813, 0.361], ["O", 0.9768, 0.1075, 0.7462], ["Si", 0.4003, 0.6084, 0.4078], ["Si", 0.5006, 0.4772, 0.1114], ["Si", 0.7723, 0.2684, 0.1548], ["O", 0.9952, 0.9601, 0.9064], ["O", 0.9029, 0.0157, 0.3313], ["O", 0.8999, 0.4215, 0.6978], ["O", 0.5205, 0.9314, 0.1795], ["O", 0.1766, 0.0633, 0.797], ["O", 0.8392, 0.093, 0.927], ["O", 0.4514, 0.8554, 0.5191], ["O", 0.9107, 0.9883, 0.1102], ["O", 0.5499, 0.8397, 0.9795], ["O", 0.4314, 0.0322, 0.0134], ["O", 0.7238, 0.2348, 0.0323], ["O", 0.4483, 0.2256, 0.9376], ["O", 0.5672, 0.1354, 0.6036], ["O", 0.0906, 0.9301, 0.3717], ["Si", 0.558, 0.8016, 0.4561], ["O", 0.7702, 0.5348, 0.3249], ["O", 0.1206, 0.2517, 0.17], ["Ti", 0.6873, 0.7834, 0.8937], ["Ti", 0.4492, 0.6997, 0.9708], ["O", 0.1359, 0.1551, 0.6059], ["O", 0.8339, 0.4096, 0.4916], ["O", 0.9722, 0.0257, 0.5363], ["O", 0.3478, 0.1091, 0.6522], ["O", 0.24, 0.7006, 0.7031], ["O", 0.8485, 0.2987, 0.8615], ["O", 0.4707, 0.6045, 0.076], ["O", 0.8054, 0.4006, 0.1567], ["O", 0.687, 0.2569, 0.2574], ["O", 0.9288, 0.6083, 0.4534], ["O", 0.5792, 0.4588, 0.7894], ["O", 0.6389, 0.6243, 0.6627], ["O", 0.3666, 0.8285, 0.0546], ["Si", 0.77, 0.2033, 0.9096], ["Si", 0.2316, 0.8147, 0.0753], ["O", 0.3186, 0.1927, 0.1216], ["O", 0.3325, 0.6639, 0.888], ["O", 0.4023, 0.2779, 0.5277], ["O", 0.3892, 0.414, 0.1544], ["Si", 0.0886, 0.2655, 0.0404], ["O", 0.1969, 0.8875, 0.1829], ["Si", 0.7341, 0.5112, 0.1967], ["Si", 0.0547, 0.0811, 0.8498], ["Si", 0.8491, 0.3397, 0.6017], ["Si", 0.8728, 0.9809, 0.9825], ["O", 0.2136, 0.508, 0.7683], ["O", 0.2887, 0.3174, 0.3386], ["O", 0.9137, 0.5082, 0.9025], ["O", 0.9143, 0.8296, 0.4511], ["O", 0.7736, 0.6037, 0.109], ["Si", 0.06, 0.8332, 0.8969], ["O", 0.6608, 0.7955, 0.5374], ["O", 0.7219, 0.0081, 0.2169], ["Si", 0.3043, 0.6075, 0.7653], ["Si", 0.9338, 0.3984, 0.826], ["O", 0.8651, 0.1809, 0.1888]]}, "run_times": ["r²SCAN and HSE06 on the channel's crystal in our DFT code (8 atoms): 44 s on 16 vCPUs (Intel Xeon).", "melt, quench and vibrations of the glass with PET-MAD, 6 runs (120 atoms): 1,881 to 2,859 s each on 4 vCPUs (AMD EPYC).", "r²SCAN relaxation of the glass in our DFT code, 6 runs (120 atoms): 203 to 392 s each on 16 vCPUs (AMD EPYC).", "levels of the glass in our DFT code, once with HSE06 and twice with dielectric-dependent PBE0, 6 runs (120 atoms): 291 to 526 s each on 16 vCPUs (AMD EPYC, Intel Xeon).", "melt and quench of the insulator on the channel with PET-MAD, 10 runs (239 atoms): 652 to 1,787 s each on 16 vCPUs (AMD EPYC, Intel Xeon).", "r²SCAN relaxation of the stack in our DFT code, 10 runs (239 atoms): 245 to 941 s each on 16 vCPUs (AMD EPYC, Intel Xeon)."]}